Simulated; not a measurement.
{"formula": "La2Pt3ZnAl4", "space_group": "P-4m2", "property": "relaxed structure and formation energy", "method": {"name": "r²SCAN", "program": "dft", "known_error": "On alloys and other crystals with few anions or none in our tests, it missed measured formation enthalpies by 0.05 eV per atom and volumes by 1.5% on average. Its competing phases and elements may have used any of our builds. Put on one zero, their energies agreed within 0.13 meV per atom in nine of ten, but about one magnetic run in fifty ended in another state."}, "notes": ["A learned potential took the relaxation's first steps, and DFT finished it. No distortion of lower symmetry was looked for, except any that an order of spins or orbitals brings, so the crystal may be unstable against one.", "The values with spin–orbit coupling rest on a further run, with no atom moved. All the others leave it out.", "The hull is built from a list of measured and predicted phases of these elements, in the same method. Most of those were relaxed by a learned potential and then loosely by DFT, which in a few left the potential's cell as it was.", "In our tests the cohesive energies of 22 transition metals missed by 0.4 eV per atom on average, and a compound carries its elements' errors in proportion.", "The states at the Fermi level are averaged over about 0.1 eV.", "A label such as Pt1 counts that element's sites, in the structure's order.", "The formation energy is relative to double hcp La, fcc Pt, hcp Zn and fcc Al.", "Our list of phases has no other structure of this formula, so none was compared."], "values": {"formation_energy_eV_per_atom": -1.032, "energy_above_hull_meV_per_atom": 17, "cohesive_energy_eV_per_atom": 5.11, "band_gap_eV": 0.0, "states_at_fermi_level_per_eV_per_atom": 0.7, "unenhanced_sommerfeld_coefficient_mJ_per_K2_per_mol_of_atoms": 1.66, "density_g_per_cm3": 8.76, "volume_Å3_per_atom": 19.64, "magnetic_order": "none", "formation_energy_with_spin_orbit_eV_per_atom": -1.025, "band_gap_with_spin_orbit_eV": 0.0, "states_at_fermi_level_with_spin_orbit_per_eV_per_atom": 0.63, "dimensions_of_bonding": 3, "is_polar": false, "nearest_neighbours_Å": {"Pt–Al": 2.51, "Zn–Al": 2.56, "La–Al": 3.31}, "neighbours": {"La": "8 Al (4 at 3.31 and 4 at 3.40 Å), 6 Pt (4 at 3.32 and 2 at 3.38 Å) and 2 Zn at 3.38 Å", "Pt1": "4 Al at 2.56 Å, 4 Zn at 3.07 Å and 4 La at 3.38 Å [distorted cuboctahedron]", "Pt2": "5 Al (1 at 2.51 and 4 at 2.55 Å) and 4 La at 3.32 Å", "Zn": "4 Al at 2.56 Å, 4 Pt at 3.07 Å and 4 La at 3.38 Å [distorted cuboctahedron]", "Al1 and Al2": "4 Pt at 2.55 Å, 4 Al at 3.07 Å and 4 La at 3.40 Å", "Al3": "3 Pt (1 at 2.51 and 2 at 2.56 Å), 2 Zn at 2.56 Å and 4 La at 3.31 Å"}, "lowest_mixture_of_other_formulas": [{"formula": "La3Pt4Al4", "space_group": "Immm", "share_of_atoms": 0.44, "formation_energy_eV_per_atom": -1.185, "structure_is_from": "Alexandria"}, {"formula": "LaPt3Al5", "space_group": "Pnma", "share_of_atoms": 0.36, "formation_energy_eV_per_atom": -1.117, "structure_is_by_analogy": true}, {"formula": "LaZn4", "space_group": "Cmcm", "share_of_atoms": 0.1, "formation_energy_eV_per_atom": -0.372, "structure_is_from": "the Materials Project"}, {"formula": "LaPtZnAl2", "space_group": "P4/nmm", "share_of_atoms": 0.1, "formation_energy_eV_per_atom": -0.876, "structure_is_by_analogy": true}], "energy_above_that_mixture_meV_per_atom": 17}, "structure": {"cell": {"a": 4.343, "c": 10.415}, "sites": [["La", "2g", 0, 0.5, 0.2492], ["Pt", "1a", 0, 0, 0], ["Pt", "2g", 0, 0.5, 0.6285], ["Zn", "1b", 0.5, 0.5, 0], ["Al", "1c", 0.5, 0.5, 0.5], ["Al", "1d", 0, 0, 0.5], ["Al", "2g", 0, 0.5, 0.8695]], "relaxed_in": "r²SCAN", "before_relaxation": {"source": "a calculated one from the Alexandria database", "space_group": "P-4m2", "cell": {"a": 4.345, "c": 10.526}, "sites": [["La", "2g", 0, 0.5, 0.2506], ["Pt", "1a", 0, 0, 0], ["Pt", "2g", 0, 0.5, 0.6299], ["Zn", "1b", 0.5, 0.5, 0], ["Al", "1c", 0.5, 0.5, 0.5], ["Al", "1d", 0, 0, 0.5], ["Al", "2g", 0, 0.5, 0.8697]]}}, "notes_on_the_results": {"notes": ["No lower state came from starting with parallel or opposed spins."]}, "run_times": {"relaxation_and_ground_state": ["The learned potential PET-MAD, first guess at the structure, which DFT may not use (10 atoms): 12 s on 4 vCPUs (Intel Xeon).", "r²SCAN single point, 8 runs (10 atoms): from 13 s (192 k-points, light settings) to 41 s (192 k-points, spin-polarised, light settings) on 4 vCPUs (AMD EPYC), summing to 3.0 min.", "r²SCAN single point, 4 runs (20 atoms, spin-polarised, light settings): from 18 s (98 k-points) to 33 s (96 k-points) on 16 vCPUs (AMD EPYC), summing to 91 s.", "r²SCAN relaxation (10 atoms, 196 k-points, 6 steps): 34 s on 4 vCPUs (AMD EPYC).", "r²SCAN single point with band energies (10 atoms, 256 k-points, bands at 115 k-points): 15 s on 16 vCPUs (AMD EPYC).", "r²SCAN single point with density of states (10 atoms, 147 k-points, 1,176-point k-mesh for the density of states): 12 s on 16 vCPUs (AMD EPYC).", "r²SCAN+SOC single point with density of states (10 atoms, 147 k-points, 1,176-point k-mesh for the density of states): 39 s on 16 vCPUs (Intel Xeon).", "Together these used 57 vCPU-minutes."]}}